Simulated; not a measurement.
{"material": "amorphous Al₄₀Hf₃₁Nb₂₉ oxide", "nominal_atomic_percent": {"Al": 13.58, "Hf": 10.53, "Nb": 9.85, "O": 66.04}, "how_its_cells_were_made": "The learned potential PET-MAD-S 1.6 cooled 6 melts of about 102 atoms (starting temperature 4100 to 4300 K) at 90 to 95 K/ps, with its pressure corrected to DFT's, to 45% of their starting temperature, and then to 300 K in a few ps. VASP, in r²SCAN+rVV10 without spin, then relaxed each glass's atoms and volume at 0 K. Springs kept the hot anions from pairing. So fast a quench leaves more disorder than a real glass has, and the composition may really crystallise or unmix.", "cell": "Number 4 of 6. One cell's values scatter about the glass's.", "atoms_in_the_cell": {"Al": 14, "Hf": 11, "Nb": 10, "O": 68}, "structure": {"method": "A learned potential's quench, last relaxed in r²SCAN+rVV10 by our DFT code.", "cubic_cell_side_angstrom": 10.757, "positions_angstrom": {"Al": [[10.16, 9.94, 3.9], [10.15, 8.7, 1.6], [1.85, 6.47, 5.94], [0.32, 1.21, 7.05], [7.93, 9.33, 6.03], [9.85, 1.59, 1.9], [5.09, 0.13, 5.77], [2.99, 1.36, 7.6], [2.51, 8.91, 0.91], [7.57, 0.31, 3.62], [8.73, 7.47, 7.68], [6.98, 5.43, 2.82], [6.57, 9.81, 8.26], [1.77, 4.86, 3.65]], "Hf": [[6.63, 5.16, 6.18], [4.55, 3.55, 3.3], [7.34, 2.91, 1.33], [9.13, 3.21, 6.54], [5.79, 2.47, 8.14], [2.06, 1.52, 4.1], [1.07, 0.28, 10.29], [1.37, 3.37, 0.96], [4.78, 10.21, 3.11], [9.76, 6.61, 4.61], [3.96, 5.89, 0.89]], "Nb": [[3.63, 4.89, 8.61], [10.3, 5.01, 8.76], [4.37, 1.29, 0.64], [6.87, 9.17, 0.97], [3.47, 8.51, 8.5], [1.79, 9.56, 5.96], [4.76, 6.66, 4.51], [7.1, 5.17, 9.64], [9.66, 5.45, 1.22], [8.64, 0.56, 9.39]], "O": [[5.24, 8.77, 8.68], [6.25, 9.72, 6.41], [3.07, 10.21, 7.45], [2.8, 7.31, 1.37], [8.68, 5.02, 5.69], [2.76, 7.91, 6.76], [0.33, 10.15, 6.89], [0.74, 2.07, 2.68], [8.64, 4.18, 8.42], [8.69, 10.36, 4.85], [9.54, 1.6, 8.05], [4.61, 8.33, 3.77], [5.87, 0.3, 1.38], [3.0, 4.4, 2.13], [4.66, 1.37, 6.86], [10.61, 6.99, 1.14], [5.05, 4.47, 5.03], [6.87, 9.54, 2.94], [5.18, 6.76, 6.28], [10.08, 10.21, 9.7], [8.29, 1.38, 0.22], [6.0, 0.68, 4.36], [5.59, 7.94, 0.89], [3.29, 6.82, 9.28], [2.91, 4.5, 10.38], [4.83, 1.18, 9.65], [1.05, 10.37, 4.27], [1.45, 1.22, 8.55], [10.03, 8.26, 3.39], [0.17, 3.88, 7.46], [10.29, 6.73, 7.97], [3.58, 3.0, 8.28], [2.52, 1.67, 0.41], [8.81, 5.85, 2.95], [5.35, 5.65, 10.15], [5.13, 2.93, 1.2], [7.37, 6.39, 8.03], [1.94, 1.35, 6.14], [2.88, 6.15, 4.42], [7.18, 9.93, 9.97], [10.23, 1.91, 5.6], [8.64, 7.73, 5.89], [8.51, 8.37, 1.0], [0.79, 7.91, 5.48], [6.66, 3.69, 3.11], [5.55, 4.58, 7.97], [0.58, 4.77, 2.3], [6.75, 6.3, 4.36], [0.89, 9.5, 1.01], [8.25, 9.19, 7.82], [2.61, 9.47, 9.94], [7.38, 5.07, 1.03], [3.59, 10.44, 4.87], [7.07, 3.1, 6.59], [5.12, 5.66, 2.58], [6.8, 3.29, 9.89], [0.28, 4.55, 10.46], [8.89, 5.89, 10.14], [7.03, 0.81, 8.17], [0.61, 5.45, 4.95], [9.75, 10.54, 2.3], [9.31, 3.44, 1.44], [8.21, 1.66, 2.76], [2.46, 5.36, 7.28], [2.58, 3.42, 4.36], [3.85, 1.56, 3.02], [0.06, 1.77, 0.32], [3.52, 10.19, 1.55]]}}, "density": {"method": "The volume that VASP's r²SCAN+rVV10 gave after the learned potential's quench.", "known_error": "It was 4% from the measured density (root mean square) in 45 oxide glasses and dense films.", "g_per_cm3": 5.81}, "thermal_conductivity": {"method": "Calculated by the harmonic theory of Allen and Feldman, in r²SCAN+rVV10 without spin, by our plane-wave PAW DFT code. That relaxed the cell's atoms again at its volume, to 0.003 eV/Å, and found its force constants by perturbation theory, at 500 eV and Γ. They were interpolated to 4×4×4 wavevectors, with the long-ranged forces of the Born charges. A mode's diffusivity sums its couplings to the others by the heat flux, and we gave that sum's delta function a Gaussian's standard deviation of 1.2 meV, which is four spacings of the lower half of the modes. The modes have Bose–Einstein statistics, and the structure is frozen at every temperature. Anharmonicity, the long free paths of sound waves, any electrons' heat and a film's interfaces are left out.", "known_error": "It usually reads low, and it failed its check on films. For about 55 bulk oxide glasses at room temperature, it gave a median 0.8 of the measured value, and 0.65 to 1.1 for eight in ten. About a quarter of those were measured as diffusivities, which we multiplied by our own heat capacities. For 19 oxide and nitride films the median was 0.8 too, but that range was 0.5 to 1.6, and it predicted the changes between one laboratory's films no better than assuming none. In–Zn and In–Ga–Zn oxides read 0.45 to 0.75, and no oxide of Hf or Zr could be checked. Other temperatures are nearly unchecked, and the cold values can be much lower still, as Si₃N₄'s was at 100 K.", "cautions": ["Some of these results are doubtful; see the notes after them."], "at_300_k_w_per_m_k": 0.916, "along_x_y_and_z_at_300_k_w_per_m_k": [1.01, 0.873, 0.867], "by_temperature_w_per_m_k": {"100 K": 0.418, "150 K": 0.599, "200 K": 0.738, "250 K": 0.841, "300 K": 0.916, "400 K": 1.01, "500 K": 1.07, "600 K": 1.1}, "notes_on_the_results": {"cautions": ["In this cell, some interpolated modes away from Γ are imaginary, and are left out."]}}, "dielectric_response": {"method": "Perturbation theory in r²SCAN+rVV10 by our DFT code, on a shifted 2×2×2 mesh, with the ions' part from the harmonic modes at Γ. One soft mode can dominate that part in a cell.", "known_error": "These weren't themselves checked against measurements. In 356 oxide cells both constants were a median 2% above those of a method in VASP, whose static constant erred by about 25% against measured oxides. That one was 1.6 to 1.8 times too high for five of nine films with much La or Zr, and only 0.4 to 0.6 of the four highest measured constants, those of Nb₂O₅, SrTa₂O₆, LaLuO₃ and a bismuth borate.", "electronic_dielectric_constant": 3.94, "static_dielectric_constant": 14.8, "mean_born_charges_e": {"Al": 3.11, "Hf": 4.96, "Nb": 5.19, "O": -2.21}}, "run_times": ["r²SCAN+rVV10 relaxation, perturbation theory with a field and Allen–Feldman sums in our DFT code (103 atoms): 748 s on 16 vCPUs (AMD EPYC)."]}